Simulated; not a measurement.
{"material": "amorphous SiO₂/largely crystalline HfO₂ with an oxide layer of 75% Lu and 25% Ca", "family": "dipole layers between amorphous silica and largely crystalline hafnia", "design": {"dopant": "Ca", "codopant": "Lu", "share": 75}, "added_cations_1e14_per_cm2": {"Ca": 1.81, "Lu": 5.44}, "method": "Learned potentials made this structure. NEP89 quenched the two films, and PET-MAD relaxed them, and then, with every mass set to 25 u, melted the middle of the stack at 5000 K, held it at 3200 K for 4.5 ps, cooled it to 1400 K in 9 ps and then to 100 K, and relaxed it. r²SCAN at 500 eV (PAW, Γ point, dipole correction) then relaxed it for up to 12 steps, towards 0.12 eV/Å. Atoms tagged 0 stayed where the potentials put them, and those tagged 2 moved as one body. The undoped stacks' and crystalline oxides' values were calculated beforehand in the DFT code, with the same PAW files. A threshold shift is the vacuum step of a blank, which is the same stack with a layer of HfO₂, less this stack's.", "check_against_measurements": "This method missed its check: for six elements, differences between mean shifts were 0.32 V off, where 0.25 was allowed and predicting no change gives 0.44. That supports a large change's direction, and not its size. The other quantities are unchecked. No measured shift was compared for Ca. No measured shift was compared for Lu.", "limits": "There is no silicon channel, gate metal or fixed charge, and the layer was put at the interface by hand. The potentials have no explicit long-range electrostatics. PET-MAD's energies favour large dipoles more than r²SCAN's do, so it probably exaggerates differences between layers. The slab's free faces can set its gap. The melt's height is fixed by an assumed volume for each oxide, which the added thickness mostly repeats.", "note": "This is one small glass. Its step scatters from glass to glass by 0.6 to 1.2 V, depending on the layer, so only the mean of many is a prediction. A state's shares are as the DFT code divides it among the atoms, and another division would give other shares.", "zero_of_the_shifts": "The blank only adds HfO₂ to HfO₂, which should shift nothing, yet its vacuum step lies 0.26 ± 0.05 V from that of the stack with no layer, for an unknown cause. So the zero of these shifts is unsure by about that much, and those from the blank were mostly more negative than the measured ones.", "threshold_shift_of_all_cells_V": {"mean": -0.442, "standard_error": 0.078, "cells": 128, "mean_from_the_stack_with_no_layer": -0.178}, "r2SCAN": {"vacuum_step_hafnia_less_silica_eV": -1.241, "slab_gap_eV": 3.894, "highest_filled_state_shares": {"O": 0.87, "Si": 0.02, "Hf": 0.01, "Ca": 0.0, "Lu": 0.09}, "lowest_empty_state_shares": {"O": 0.39, "Si": 0.0, "Hf": 0.61, "Ca": 0.0, "Lu": 0.0}, "threshold_shift_V": 0.474, "largest_force_left_eV_per_angstrom": 0.134, "dopants": {"Ca": {"effective_coordination_number": 5.14, "oxygen_bond_angstrom": 2.348, "share_of_its_oxygens_on_Si": 0.62, "share_of_its_oxygens_on_Hf": 0.54}, "Lu": {"effective_coordination_number": 4.91, "oxygen_bond_angstrom": 2.184, "share_of_its_oxygens_on_Si": 0.72, "share_of_its_oxygens_on_Hf": 0.5}}, "Si_O_Si_bridges": 36, "oxygens_on_one_Si": 23, "O_O_bonds": 0}, "structure_from_the_learned_potentials": {"cell_angstrom": [10.5, 10.5, 29.0], "elements": "O Si Si O O Si Si O O Si O O O O O O Si Si O O O O O Si O O O O O Si O O Si Si Si O O O O O Si O Si O O Si O Si O O O O O O Si Si Si O Si O Si O O O O O Si Si Si O O O O O Hf O O O O O Hf O Hf O Hf O O O O Hf O O O O O Hf O Hf Hf O Hf O O Hf Hf O O O O Hf O O Hf O O Hf Hf O Hf Hf O Hf Hf O O O Hf O O O O Hf O Hf O O Hf Hf O O O O O O O Ca Lu O Ca Lu O O O Lu O O Lu O O Lu O O Lu", "tags": "1000100101101101111100110000111110100111001011001001100111001011001001112222122121212212112222211222212112121122122112121111112121122112221111111111111111111111111", "positions_angstrom": [[9.58, 4.522, 12.56], [0.858, 0.258, 6.62], [0.683, 7.931, 6.272], [0.767, 7.976, 7.902], [3.494, 1.004, 16.673], [5.648, 7.048, 6.527], [1.409, 3.101, 6.685], [9.903, 9.198, 13.225], [6.904, 7.275, 5.475], [2.283, 6.739, 16.551], [8.439, 2.908, 10.904], [8.52, 2.298, 8.148], [5.696, 0.234, 11.912], [10.068, 1.204, 13.648], [2.857, 6.079, 7.992], [1.528, 2.508, 10.9], [10.33, 10.292, 14.412], [4.242, 10.316, 12.505], [8.145, 10.034, 11.353], [1.594, 7.132, 10.117], [10.346, 3.455, 6.427], [1.143, 9.414, 5.738], [1.194, 6.316, 17.703], [8.446, 8.935, 12.549], [4.306, 6.373, 5.871], [8.108, 4.556, 6.926], [7.948, 8.412, 7.559], [8.141, 2.042, 5.675], [4.335, 9.982, 14.104], [7.676, 2.619, 9.514], [8.65, 7.441, 11.692], [2.712, 4.611, 10.203], [4.54, 7.442, 11.536], [8.178, 8.204, 5.938], [6.736, 0.01, 10.716], [1.36, 10.481, 8.143], [1.685, 6.778, 5.744], [1.755, 3.778, 13.607], [6.329, 9.44, 9.546], [7.333, 9.018, 13.66], [8.206, 0.493, 6.228], [6.148, 6.028, 7.675], [7.309, 6.259, 16.265], [6.993, 0.261, 7.323], [4.165, 6.508, 12.755], [1.197, 5.2, 14.178], [1.627, 2.932, 8.272], [8.802, 3.104, 6.751], [0.319, 9.485, 10.376], [5.395, 8.51, 7.256], [6.852, 3.969, 9.177], [7.156, 5.162, 11.724], [4.167, 6.808, 10.09], [9.749, 0.4, 6.742], [2.838, 5.842, 6.398], [1.375, 3.62, 9.758], [7.4, 6.578, 10.979], [6.172, 7.542, 11.318], [6.639, 9.308, 7.991], [1.596, 1.596, 6.052], [8.156, 3.942, 12.139], [2.412, 4.269, 6.112], [3.88, 8.941, 11.693], [6.742, 1.377, 9.863], [9.667, 7.594, 5.749], [8.064, 9.692, 5.233], [2.776, 6.176, 9.601], [0.899, 9.18, 8.993], [7.376, 5.182, 8.243], [7.966, 6.217, 9.457], [7.616, 3.169, 13.477], [0.143, 4.624, 9.805], [4.674, 6.47, 21.955], [4.344, 8.22, 23.766], [3.195, 9.97, 23.34], [7.152, 4.72, 23.72], [8.307, 4.51, 19.135], [9.597, 8.223, 23.763], [7.195, 9.974, 21.76], [0.66, 1.178, 20.179], [0.531, 1.221, 22.234], [1.203, 8.216, 19.926], [5.788, 4.72, 22.242], [6.262, 6.948, 15.268], [3.198, 2.97, 23.338], [1.9, 4.726, 23.716], [3.761, 9.599, 18.913], [7.201, 6.464, 21.759], [3.126, 1.496, 19.439], [7.393, 10.122, 19.559], [4.671, 2.97, 21.947], [4.67, 9.973, 21.956], [9.922, 6.474, 21.95], [1.899, 1.221, 23.706], [9.596, 4.726, 23.767], [1.919, 10.153, 19.57], [4.56, 8.886, 16.355], [8.451, 6.471, 23.343], [5.786, 1.223, 22.245], [9.594, 1.216, 23.762], [8.449, 2.972, 23.348], [1.002, 10.277, 17.826], [1.946, 2.974, 21.754], [1.676, 2.945, 19.573], [4.76, 4.887, 18.2], [7.201, 2.971, 21.762], [6.004, 1.128, 20.125], [9.922, 2.975, 21.958], [1.055, 6.301, 13.045], [9.811, 1.085, 17.615], [9.915, 9.971, 21.945], [7.155, 8.22, 23.712], [7.095, 3.007, 19.644], [1.946, 9.968, 21.753], [1.95, 6.47, 21.754], [6.219, 3.192, 15.086], [7.588, 6.353, 19.651], [4.34, 1.225, 23.766], [4.934, 8.154, 18.217], [3.198, 6.47, 23.341], [0.775, 4.753, 20.161], [4.673, 1.043, 18.238], [2.927, 9.924, 15.686], [8.967, 9.778, 18.455], [0.505, 2.719, 18.033], [1.822, 8.244, 16.256], [0.536, 4.725, 22.239], [7.552, 4.675, 15.934], [1.902, 8.223, 23.71], [3.928, 6.787, 19.375], [9.184, 7.208, 19.197], [8.449, 9.97, 23.342], [7.152, 1.225, 23.721], [2.0, 6.322, 19.651], [6.17, 10.032, 17.951], [4.342, 4.716, 23.761], [0.535, 8.224, 22.235], [5.784, 8.222, 22.242], [4.847, 3.77, 13.711], [5.578, 2.909, 18.287], [6.365, 8.231, 19.901], [8.342, 1.561, 19.052], [5.896, 4.785, 20.074], [2.979, 4.397, 18.879], [9.102, 2.357, 16.287], [0.947, 0.581, 11.872], [4.542, 5.81, 14.676], [3.846, 6.557, 16.98], [9.767, 4.582, 17.333], [9.631, 3.093, 14.409], [6.192, 1.327, 15.556], [9.682, 10.081, 15.88], [3.233, 1.049, 12.292], [6.23, 9.744, 15.265], [2.372, 5.818, 15.21], [6.44, 6.399, 17.83], [10.129, 8.271, 17.53], [8.714, 6.978, 16.531], [4.949, 4.317, 16.274], [0.031, 6.184, 11.292], [0.039, 4.838, 15.234], [1.46, 10.236, 14.371], [3.209, 3.21, 12.298]]}, "structure_after_r2SCAN": {"cell_angstrom": [10.5, 10.5, 29.0], "elements": "O Si Si O O Si Si O O Si O O O O O O Si Si O O O O O Si O O O O O Si O O Si Si Si O O O O O Si O Si O O Si O Si O O O O O O Si Si Si O Si O Si O O O O O Si Si Si O O O O O Hf O O O O O Hf O Hf O Hf O O O O Hf O O O O O Hf O Hf Hf O Hf O O Hf Hf O O O O Hf O O Hf O O Hf Hf O Hf Hf O Hf Hf O O O Hf O O O O Hf O Hf O O Hf Hf O O O O O O O Ca Lu O Ca Lu O O O Lu O O Lu O O Lu O O Lu", "tags": "1000100101101101111100110000111110100111001011001001100111001011001001112222122121212212112222211222212112121122122112121111112121122112221111111111111111111111111", "positions_angstrom": [[9.861, 4.339, 12.682], [0.858, 0.258, 6.62], [0.683, 7.931, 6.272], [0.767, 7.976, 7.902], [3.959, 0.7, 16.557], [5.648, 7.048, 6.527], [1.409, 3.101, 6.685], [10.234, 9.053, 13.091], [6.904, 7.275, 5.475], [2.876, 6.291, 16.337], [8.706, 2.939, 10.757], [8.52, 2.298, 8.148], [5.989, 0.08, 12.012], [10.307, 1.014, 13.717], [2.857, 6.079, 7.992], [1.802, 2.35, 10.806], [10.68, 10.069, 14.342], [4.508, 10.097, 12.488], [8.393, 9.942, 11.228], [1.809, 6.999, 10.227], [10.346, 3.455, 6.427], [1.143, 9.414, 5.738], [1.866, 5.856, 17.542], [8.78, 8.83, 12.388], [4.306, 6.373, 5.871], [8.108, 4.556, 6.926], [7.948, 8.412, 7.559], [8.141, 2.042, 5.675], [4.606, 9.706, 14.057], [7.735, 2.644, 9.52], [8.967, 7.342, 11.564], [2.938, 4.485, 10.124], [4.836, 7.29, 11.438], [8.178, 8.204, 5.938], [6.937, -0.035, 10.73], [1.36, 10.481, 8.143], [1.685, 6.778, 5.744], [2.15, 3.379, 13.443], [6.394, 9.47, 9.553], [7.68, 8.8, 13.503], [8.206, 0.493, 6.228], [6.148, 6.028, 7.675], [7.873, 5.843, 15.998], [6.993, 0.261, 7.323], [4.546, 6.356, 12.683], [1.685, 4.746, 14.154], [1.627, 2.932, 8.272], [8.802, 3.104, 6.751], [0.494, 9.425, 10.441], [5.395, 8.51, 7.256], [6.852, 3.969, 9.177], [7.518, 5.083, 11.761], [4.396, 6.649, 10.019], [9.749, 0.4, 6.742], [2.838, 5.842, 6.398], [1.546, 3.546, 9.783], [7.694, 6.463, 10.93], [6.456, 7.421, 11.201], [6.639, 9.308, 7.991], [1.596, 1.596, 6.052], [8.478, 3.794, 12.117], [2.412, 4.269, 6.112], [4.176, 8.773, 11.601], [6.844, 1.406, 9.995], [9.667, 7.594, 5.749], [8.064, 9.692, 5.233], [2.951, 6.08, 9.604], [0.899, 9.18, 8.993], [7.376, 5.182, 8.243], [8.114, 6.138, 9.375], [7.887, 2.809, 13.276], [0.347, 4.564, 9.972], [5.392, 5.904, 21.717], [5.062, 7.653, 23.528], [3.913, 9.404, 23.102], [7.87, 4.154, 23.482], [8.944, 3.928, 18.953], [10.315, 7.657, 23.525], [7.913, 9.407, 21.522], [1.362, 0.605, 19.92], [1.249, 0.654, 21.995], [1.902, 7.673, 19.73], [6.506, 4.153, 22.003], [6.743, 6.697, 15.208], [3.916, 2.403, 23.099], [2.618, 4.159, 23.478], [4.507, 9.07, 18.824], [7.919, 5.898, 21.52], [3.862, 0.94, 19.239], [8.062, 9.558, 19.324], [5.389, 2.404, 21.709], [5.388, 9.406, 21.717], [10.64, 5.907, 21.712], [2.617, 0.654, 23.468], [10.314, 4.159, 23.528], [2.641, 9.593, 19.347], [4.887, 8.635, 16.304], [9.169, 5.904, 23.105], [6.504, 0.656, 22.007], [10.312, 0.65, 23.523], [9.167, 2.405, 23.11], [1.813, 9.727, 17.502], [2.664, 2.408, 21.516], [2.449, 2.371, 19.355], [5.422, 4.387, 18.021], [7.919, 2.404, 21.524], [6.674, 0.56, 19.872], [10.64, 2.408, 21.72], [1.487, 5.971, 13.164], [10.47, 0.613, 17.528], [10.634, 9.404, 21.707], [7.873, 7.654, 23.474], [7.728, 2.43, 19.406], [2.664, 9.401, 21.515], [2.668, 5.903, 21.515], [6.514, 2.762, 14.852], [8.246, 5.792, 19.409], [5.058, 0.658, 23.528], [5.581, 7.654, 17.952], [3.916, 5.903, 23.103], [1.458, 4.196, 19.905], [5.347, 0.511, 17.898], [3.182, 9.614, 15.695], [9.754, 9.217, 18.407], [1.289, 2.159, 17.82], [2.264, 7.704, 15.905], [1.255, 4.158, 22.001], [7.996, 4.283, 15.48], [2.62, 7.656, 23.472], [4.646, 6.236, 19.141], [9.882, 6.493, 18.826], [9.167, 9.403, 23.104], [7.87, 0.658, 23.483], [2.713, 5.785, 19.439], [6.897, 9.449, 17.645], [5.06, 4.15, 23.522], [1.253, 7.658, 21.997], [6.502, 7.655, 22.003], [5.198, 3.462, 13.498], [6.206, 2.4, 18.064], [7.072, 7.67, 19.671], [9.026, 0.981, 18.958], [6.572, 4.235, 19.863], [3.65, 3.892, 18.677], [9.614, 1.989, 16.424], [1.225, 0.519, 11.898], [5.083, 5.486, 14.474], [4.449, 6.21, 16.745], [10.65, 4.132, 17.508], [9.791, 2.905, 14.544], [6.546, 0.94, 15.543], [10.154, 9.719, 15.831], [3.513, 0.821, 12.197], [6.55, 9.355, 15.131], [2.977, 5.237, 15.103], [7.101, 5.84, 17.601], [10.716, 7.741, 17.226], [9.272, 6.573, 16.188], [5.464, 3.929, 16.086], [0.352, 6.057, 11.487], [0.59, 4.395, 15.282], [1.808, 10.036, 14.282], [3.575, 2.958, 12.072]]}, "run_times": ["melt and quench of 2 cells with the learned potential PET-MAD, 64 runs (163 atoms): 2,431 to 6,362 s each on 4 vCPUs (AMD EPYC, Intel Xeon).", "r²SCAN relaxation, 128 runs (163 atoms): 152 to 1,458 s each on 16 vCPUs (AMD EPYC, Intel Xeon).", "HSE06 single point, 4 runs (163 atoms): 861 to 1,273 s each on 16 vCPUs (AMD EPYC, Intel Xeon)."]}